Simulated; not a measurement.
{"property": "formation energy and charge levels of a defect in a 2D semiconductor or insulator", "host": "monolayer WS₂ (2H)", "formula": "WS2", "defect": "Ta on a site of W beside a vacancy on a site of S", "symbol": "Ta_W–v_S", "series": ["Atoms on a site of W, beside a vacancy on a site of S, in monolayer WS₂, with what is put in changing", "Monolayers with Ta on the site of a cation beside a vacancy on the site of an anion, with the host changing"], "method": "Plane-wave PAW DFT in our DFT code, on a free-standing monolayer that repeats only in its plane, with no symmetry and no vibrations. r²SCAN+rVV10 made 61 rough relaxations in a cell of 48 sites at one k-point, from different sites, remade bonds, random moves and net spins, and from the lowest neutral shapes among 120 relaxations in the learned potential PET-MAD and in another. r²SCAN+rVV10 relaxed the lowest few at each charge in the main cell of 108 sites at Γ, and HSE06, which has no dispersion here, relaxed the lowest few of those, and each charge's shape at the next. r²SCAN+rVV10 also tried HSE06's lowest. rev-vdW-DF2 relaxed only r²SCAN+rVV10's lowest, or failing that HSE06's. Each of these three functionals has its own lattice, which is held. Forces were brought under 0.025 eV/Å. The charges from −2 to +2 were tried. The screened hybrid is a single point on HSE06's structure. It is r²SCAN with a share of exact exchange that follows the sheet's calculated screening, from 7% at short range to 100% at long range. Spin–orbit coupling is only in the values that name it, which are single points with any moment along the normal. Each listed charge's lowest state in the main cell was tested by our DFT code's search for lower electronic states. A charged cell is corrected to a lone defect by our own form of the dielectric-slab correction (after Komsa and others, Phys. Rev. X 4, 031044), with r²SCAN+rVV10's static polarisabilities and the far atoms' potentials.", "lab_check_and_known_error": "This kind missed its lab check for levels, sites and ionisation energies, and passed it for the type of doping. The levels were measured by tunnelling in Mo and W dichalcogenides on substrates, while these sheets are free, and are themselves uncertain by 0.1 to 0.35 eV. With spin–orbit shifts added, HSE06's one-electron levels missed 21 measured depths by 0.30 eV on average (14% of the gap, against a mark of 10%), mostly by being shallower, and ordered 87% of clearly different pairs rightly. Its charge transition levels missed 12 by 0.29 eV (15%), the screened hybrid's by 0.27 (14%), and both ordered only 55% rightly. HSE06 had the measured type of doping in 24 of 26 cases, and the site, shape or spin in 10 of 14, some of them measured on thicker crystals, and two hosts' ionisation energies missed by 3% on average. Before doubtful measurements were set aside those were 25 of 29, 10 of 15 and, for three hosts, 6%. No formation energy was checked against a measurement. In r²SCAN+rVV10, and mostly in Mo and W dichalcogenides, a cell about twice as large moved formation energies and levels by 0.02 eV on average (under 1% of the mean energy or gap), though a shallow carrier's can move by 0.2. In that functional VASP repeated 49 formation energies to 0.02 eV on average (0.7% of their mean size), and 99 levels to under 0.01 eV (0.3% of the gap). In 59 cases from across this kind, a search with three times the starts found an HSE06 state that was over 0.1 eV lower (4% of a typical gap) at 10 of 195 charges, by up to 0.85 eV, though at none in a Mo or W dichalcogenide.", "definitions": "A defect counts as named while its guests stay near their sites and no other atom leaves its own by most of a bond. Other defects of the same atoms, such as swaps, weren't searched in full. Charge transition levels are thermodynamic, between the lowest shapes and spins found at each charge, and include the weakly screened energy of charging a sheet in vacuum. Of the band gaps, only the screened hybrid's and G₀W₀'s have that energy too, so a level just beyond another method's edge (a negative depth) can be inside a free sheet's gap. The screened hybrid's depths can be a few tenths of an eV too large, as its gap is mostly wider than G₀W₀'s and lacks spin–orbit coupling. A substrate or a dielectric would narrow the gap, and make donors and acceptors shallower. A carrier spreads over the cell if its mean weight on the outer half of the atoms is over 60% of that on all. A charge that is only such a carrier isn't counted, and a method that doesn't hold a charge has no value for its levels. A defect that is positive at mid-gap acts as a donor, and one that is negative as an acceptor, while a neutral one may still be a deep trap. There two charges are given where a level lies within 0.1 eV, and a neutral defect's spread carrier counts as given up. The screening length is 2π times the in-plane polarisability. One-electron levels are Kohn–Sham eigenvalues above that method's valence band, aligned by the far atoms with no charge correction. They're among the ten bands on either side of the last filled one, less those that spread over the cell. Without spin or spin–orbit coupling each holds two electrons. HSE06's solid reservoirs have r²SCAN+rVV10's cells, which are scaled to its own minimum unless they hold layers, chains or molecules. In a limit that is rich in one of the host's elements, the monolayer sets the other's, and no further compound is considered. A method in which the monolayer is unstable against its elements has no such limits. Heights count from the bent sheet, and nearest atoms are in Å from the defect's middle, with z along the normal. Moments are Hirshfeld's. A small v is a vacancy.", "notes": ["At the charge +2, r²SCAN+rVV10 didn't hold a further hole at the defect.", "In HSE06 the level to the charge -2 lies well inside the conduction band, and isn't listed.", "In the screened hybrid the charge +1 is stable over less than 0.15 eV, which is within the method's error."], "host_values": {"lattice_constants_Å": {"HSE06": [3.159], "r²SCAN+rVV10": [3.17], "rev-vdW-DF2": [3.173]}, "bonds_in_HSE06_Å": {"W–S": [2.4]}, "band_gap_eV": {"HSE06": 2.36, "screened hybrid": 2.93, "r²SCAN+rVV10": 1.97, "rev-vdW-DF2": 1.86, "r²SCAN+rVV10 with spin–orbit coupling": 1.71, "G₀W₀ from r²SCAN, on HSE06's structure": 2.7}, "valence_band_from_the_vacuum_eV": {"HSE06": -6.11, "screened hybrid": -6.43, "r²SCAN+rVV10": -5.95, "rev-vdW-DF2": -5.93, "r²SCAN+rVV10 with spin–orbit coupling": -5.72}, "static_screening_length_in_r²SCAN+rVV10_Å": 37.7, "formation_energy_eV_per_formula_unit": {"HSE06": -2.74, "r²SCAN+rVV10": -2.55, "rev-vdW-DF2": -2.49}}, "formation_energy_when_neutral_eV": {"from bcc Ta, bcc W and α-S": {"HSE06": 2.46, "r²SCAN+rVV10": 2.47, "rev-vdW-DF2": 2.49}, "on the two limits": "They are lower bounds, since a guest's own compounds with the host's elements may form first, which can raise them by several eV.", "W-rich, with Ta from bcc Ta": {"HSE06": 1.09, "r²SCAN+rVV10": 1.19, "rev-vdW-DF2": 1.25}, "S-rich, with Ta from bcc Ta": {"HSE06": -0.28, "r²SCAN+rVV10": -0.08, "rev-vdW-DF2": 0.0}}, "energy_to_part_it_into_its_two_neutral_defects_eV": {"HSE06": 0.09, "r²SCAN+rVV10": 0.05, "rev-vdW-DF2": 0.04}, "charge_with_the_Fermi_level_at_mid_gap": {"HSE06": "-1", "screened hybrid": "-1", "r²SCAN+rVV10": "-1", "rev-vdW-DF2": "-1"}, "charges_stable_within_the_gap": {"HSE06": [0, -1], "screened hybrid": [1, 0, -1]}, "charge_transition_levels": [{"transition": "(+1/0)", "from_the_vacuum_eV": {"HSE06": -6.38, "screened hybrid": -6.38, "r²SCAN+rVV10": -6.23}, "above_the_valence_band_eV": {"HSE06": -0.27, "screened hybrid": 0.05, "r²SCAN+rVV10": -0.27}, "below_the_conduction_band_eV": {"HSE06": 2.63, "screened hybrid": 2.87, "r²SCAN+rVV10": 2.25}}, {"transition": "(0/-1)", "caution": "Some of these results are doubtful; see the notes after them.", "from_the_vacuum_eV": {"HSE06": -5.46, "screened hybrid": -5.46, "r²SCAN+rVV10": -5.4, "rev-vdW-DF2": -5.44, "r²SCAN+rVV10 with spin–orbit coupling": -5.3}, "above_the_valence_band_eV": {"HSE06": 0.65, "screened hybrid": 0.97, "r²SCAN+rVV10": 0.55, "rev-vdW-DF2": 0.49, "r²SCAN+rVV10 with spin–orbit coupling": 0.42}, "below_the_conduction_band_eV": {"HSE06": 1.71, "screened hybrid": 1.96, "r²SCAN+rVV10": 1.42, "rev-vdW-DF2": 1.38, "r²SCAN+rVV10 with spin–orbit coupling": 1.29}, "notes_on_the_results": {"caution": ["In r²SCAN+rVV10 with spin–orbit coupling a carrier spreads over the cell, unlike in HSE06."]}}], "agreement_of_the_methods": "HSE06, r²SCAN+rVV10 and rev-vdW-DF2 agree on the sign of the formation energy from the elements, and span 0.03 eV, or 1% of the largest. HSE06, screened hybrid, r²SCAN+rVV10 and rev-vdW-DF2 agree on its charge at mid-gap. From the vacuum, the 3 functionals' (+1/0) levels span 0.15 eV, or 6% of HSE06's gap. From the vacuum, the 4 functionals' (0/-1) levels span 0.06 eV, or 3% of HSE06's gap.", "states": [{"charge": 1, "method": "HSE06", "net_spin_μB": 0, "structure": "One Ta lies 0.14 Å sideways from a site of W, with 5 S at 2.41 and 2.45 (×4) Å and 6 W at 3.00 (×2), 3.15 (×2) and 3.32 (×2) Å. A site of S is empty, and around it W–W is 3.05 Å, against 3.16 Å in the perfect sheet. The two sites are 2.40 Å apart.", "Bader_charges_e": ["Ta +1.68"], "one_electron_levels_in_the_gap_eV": {"HSE06": ["0.26: empty, 57% on W, 36% on S, 7% on Ta", "2.08: empty, 63% on W, 31% on S, 6% on Ta"]}, "charge_correction_eV": 0.72, "nearest_atoms": ["Ta 0.00 -0.84 -0.06", "S 1.58 -1.85 1.51", "S -1.58 -1.85 1.51", "S 0.00 0.88 -1.75", "S 1.59 -1.91 -1.59", "S -1.59 -1.91 -1.59", "W -1.53 1.74 -0.13", "W 1.53 1.74 -0.13", "S 3.06 0.86 1.49", "S -3.06 0.86 1.49", "S -1.53 3.51 1.47", "S 1.53 3.51 1.47", "W 3.15 -0.96 -0.05", "W -3.14 -0.96 -0.05", "W 1.63 -3.73 -0.01", "W -1.63 -3.73 -0.01"]}, {"charge": 0, "method": "HSE06", "net_spin_μB": 1, "structure": "One Ta lies 0.13 Å sideways from a site of W, with 5 S at 2.41 and 2.44 (×4) Å and 6 W at 3.01 (×2), 3.15 (×2) and 3.30 (×2) Å. A site of S is empty, and around it W–W is 3.04 Å, against 3.16 Å in the perfect sheet. The two sites are 2.40 Å apart.", "largest_moments_μB": ["W 0.24", "W 0.24", "Ta 0.12"], "Bader_charges_e": ["Ta +1.69"], "one_electron_levels_in_the_gap_eV": {"HSE06": ["2.10: up, empty, 63% on W, 31% on S, 6% on Ta", "0.50: down, empty, 54% on W, 36% on S, 10% on Ta", "2.15: down, empty, 63% on W, 31% on S, 6% on Ta"], "r²SCAN+rVV10 with spin–orbit coupling": ["1.51 (×2): empty"]}, "nearest_atoms": ["Ta 0.00 -0.85 -0.08", "S -1.57 -1.84 1.51", "S 1.57 -1.84 1.51", "S 0.00 0.89 -1.76", "S -1.59 -1.91 -1.60", "S 1.59 -1.91 -1.60", "W -1.52 1.75 -0.13", "W 1.52 1.75 -0.13", "S 3.06 0.86 1.49", "S -3.06 0.86 1.49", "S -1.53 3.51 1.48", "S 1.53 3.51 1.48", "W 3.15 -0.95 -0.05", "W -3.15 -0.95 -0.05", "W 1.62 -3.72 -0.01", "W -1.62 -3.72 -0.01"]}, {"charge": -1, "method": "HSE06", "net_spin_μB": 0, "structure": "One Ta lies 0.05 Å along the normal and 0.07 Å sideways from a site of W, with 5 S at 2.42 (×3) and 2.44 (×2) Å and 6 W at 3.05 (×2), 3.15 (×2) and 3.22 (×2) Å. A site of S is empty, and around it W–W is 3.02 Å, against 3.16 Å in the perfect sheet. The two sites are 2.40 Å apart.", "Bader_charges_e": ["Ta +1.71"], "one_electron_levels_in_the_gap_eV": {"HSE06": ["0.12: filled, 58% on W, 35% on S, 7% on Ta", "2.26: empty, 66% on W, 30% on S, 5% on Ta"], "r²SCAN+rVV10 with spin–orbit coupling": ["1.57 (×2): empty"]}, "charge_correction_eV": 0.79, "nearest_atoms": ["Ta 0.00 -0.88 -0.11", "S -1.56 -1.81 1.51", "S 1.56 -1.80 1.51", "S 0.00 0.90 -1.75", "S 1.59 -1.88 -1.64", "S -1.59 -1.88 -1.64", "W 1.51 1.77 -0.13", "W -1.51 1.77 -0.13", "S 3.05 0.89 1.48", "S -3.05 0.88 1.48", "S -1.52 3.54 1.48", "S 1.52 3.54 1.49", "W 3.14 -0.93 -0.06", "W -3.14 -0.93 -0.06", "W 1.58 -3.68 -0.02", "W -1.58 -3.68 -0.02"]}], "run_times": ["r²SCAN+rVV10 single point in our DFT code (48 atoms): 13 s on 4 vCPUs (AMD EPYC).", "r²SCAN+rVV10 rough relaxations of the search, up to eight in turn, in our DFT code, 14 runs (47 atoms): 53 to 2,102 s each on 4 vCPUs (AMD EPYC, Intel Xeon).", "relaxations with a learned potential, and not DFT (47 atoms): 12 s on one shared H100.", "relaxations with the learned potential PET-MAD, and not DFT (47 atoms): 72 s on 16 vCPUs (AMD EPYC).", "r²SCAN+rVV10 single point in our DFT code, 6 runs (107 to 108 atoms): 21 to 54 s each on 16 vCPUs (AMD EPYC).", "r²SCAN+rVV10 relaxation in our DFT code, 8 runs (107 atoms): 44 to 221 s each on 16 vCPUs (AMD EPYC, Intel Xeon).", "HSE06 single point in our DFT code (108 atoms): 15 s on one H200.", "HSE06 relaxation in our DFT code, 3 runs (107 atoms): 12 to 17 s each on one H200.", "HSE06 relaxation in our DFT code (107 atoms): 383 s on 16 vCPUs (AMD EPYC).", "HSE06 relaxation in our DFT code (107 atoms): 17 s on one H100.", "HSE06 search for a lower electronic state in our DFT code, 3 runs (107 atoms): 27 to 90 s each on one H200.", "r²SCAN+rVV10 search for a lower electronic state in our DFT code, 4 runs (107 atoms): 199 to 399 s each on 16 vCPUs (AMD EPYC, Intel Xeon).", "screened hybrid single point in our DFT code (108 atoms): 20 s on one H200.", "screened hybrid single point with a search for a lower electronic state in our DFT code, 3 runs (107 atoms): 38 to 74 s each on one H200.", "rev-vdW-DF2 single point in our DFT code (108 atoms): 19 s on 16 vCPUs (AMD EPYC).", "rev-vdW-DF2 relaxation with a search for a lower electronic state in our DFT code, 4 runs (107 atoms): 51 to 294 s each on 16 vCPUs (AMD EPYC).", "r²SCAN+rVV10 spin–orbit single point in our DFT code (108 atoms): 9 s on one H200.", "r²SCAN+rVV10 spin–orbit single point with a search for a lower electronic state in our DFT code, 3 runs (107 atoms): 16 to 27 s each on one H200.", "HSE06 search for a lower electronic state in our DFT code (107 atoms): 674 s on 32 vCPUs (Intel Xeon).", "screened hybrid single point with a search for a lower electronic state in our DFT code (107 atoms): 1,832 s on 32 vCPUs (Intel Xeon).", "r²SCAN+rVV10 spin–orbit single point with a search for a lower electronic state in our DFT code (107 atoms): 393 s on 32 vCPUs (AMD EPYC)."]}